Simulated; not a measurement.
{"formula": "B6C", "space_group": "R-3m", "property": "plasma frequency and Fermi velocity", "method": {"name": "r²SCAN", "program": "The DFT code and BoltzTraP2 26.3.1", "known_error": "In our tests on 28 metals, its plasma frequencies missed the measured ones by 13% in the median and were mostly too high, most of all in the magnets Fe and FeSn, at 1.7 and 2.6 times the measured."}, "notes": ["BoltzTraP2 interpolated the bands from 231 irreducible k-points. The sums over the Fermi surface are at 300 K, without spin–orbit coupling. The plasma frequency is Drude's, unscreened. All electrons are taken to have one mean free path λ, which isn't calculated. Correlations that make electrons heavier are left out."], "caution": "Some of these results are doubtful; see the notes after them.", "values": {"plasma_frequency_eV": 1.37, "rms_fermi_velocity_1e5_m_per_s": 2.46, "resistivity_times_mean_free_path_1e-16_ohm_m2": 75.8, "lowest_plasma_frequency_eV": 1.24, "highest_plasma_frequency_eV": 1.44, "resistivity_times_mean_free_path_along_best_axis_1e-16_ohm_m2": 75.1, "resistivity_times_mean_free_path_along_worst_axis_1e-16_ohm_m2": 77.4}, "structure": {"cell": {"a": 5.541, "c": 12.218}, "sites": [["B", "18h", 0.1125, 0.8875, 0.3886], ["B", "18h", 0.1601, 0.8399, 0.1409], ["C", "6c", 0, 0, 0.1307]], "relaxed_in": "r²SCAN", "starting_structure": "a calculated one from the Open Quantum Materials Database"}, "ground_state": {"method": "r²SCAN", "program": "dft", "energy_above_hull_meV_per_atom": 54, "magnetic_order": "none"}, "notes_on_the_results": {"notes": ["The plasma frequency is 1.44 eV in the ab plane and 1.24 along c, with a root mean square of 1.37.", "The resistivity times λ is 75.1 × 10⁻¹⁶ Ω m² in the ab plane and 77.4 along c, with a harmonic mean of 75.8.", "In this method it has few carriers, whose number rests on a slight overlap of the bands, so these figures are only rough."]}, "run_times": {"this_property": ["r²SCAN single point with band energies, 3 runs (14 atoms, 484 k-points): from 6 s (bands at 231 k-points) to 20 s (bands at 85 k-points) on 16 vCPUs, summing to 33 s.", "BoltzTraP2, band interpolation and Boltzmann transport, 2 runs (14 atoms, 4 bands): 4 s (85 irreducible k-points) and 4 s (231 irreducible k-points) on 4 vCPUs (AMD EPYC).", "Together these used 9.3 vCPU-minutes."]}}